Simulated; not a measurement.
{"formula": "Sr2ScRuO6", "space_group": "Fm-3m", "property": "band gap", "method": {"name": "HSE06, without phonons or spin–orbit coupling", "program": "dft", "known_error": "In our one test on a magnet of a 4d or 5d metal HSE06's gap was about 2 eV wider than the measured one, and in 44 magnetic insulators of 3d metals it missed by 0.7 eV on average."}, "notes": ["Whether the gap is direct is judged in the zone of the magnetic cell, which is twice as large as the crystal's primitive cell and folds its bands.", "The remaining notes are on the crystal's structure and ground state.", "r²SCAN can choose the wrong magnetic order, or give one to a crystal that really has none."], "caution": "The crystal's structure or ground state is in some doubt; see the notes after the results.", "structure": {"cell": {"a": 7.982}, "sites": [["Sr", "8c", 0.25, 0.25, 0.25], ["Sc", "4a", 0, 0, 0], ["Ru", "4b", 0.5, 0.5, 0.5], ["O", "24e", 0.2576, 0, 0]], "relaxed_in": "r²SCAN", "starting_structure": "a calculated one from the Alexandria database"}, "values": {"band_gap_eV": 1.9, "gap_type": "indirect", "least_direct_gap_eV": 2.18}, "ground_state": {"method": "r²SCAN", "program": "dft", "energy_above_hull_meV_per_atom": 8, "band_gap_eV": 0.62, "magnetic_order": "antiferromagnetic"}, "notes_on_the_results": {"notes": ["The remaining notes are on the crystal's structure and ground state.", "The crystal lies 8 meV per atom above another structure of this formula, one from OQMD in space group C2/m.", "The ground state leaves out spin–orbit coupling, which is strong on Ru, and can change or remove the moments, and with them the order and any gap."]}, "run_times": {"this_property": ["HSE06 single point (20 atoms, 32 k-points, spin-polarised): 29 s on 16 vCPUs (AMD EPYC)."]}}